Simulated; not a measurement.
{"film": "amorphous In–Ga oxide (In:Ga = 1:1)", "defect": "one H in an oxygen vacancy", "method": "Plane-wave PAW DFT in VASP 6.6.1, with the potentials In_d, Ga_d_GW, Zn, O and H, at 450 eV, in a periodic amorphous cell of about 72 metal atoms, made self-consistent at the one k-point (¼, ¼, ¼). Each run begins with a rough one in PBEsol, which in a charged cell gives a BRMIX warning, as it starts from neutral atoms. Every run is a single point at a structure that r²SCAN relaxed in our DFT code, in a cell that a learned potential had quenched. A defect's structure is a minimum from a search about one site. It needn't be the lowest there, nor its charge the stable one. The cell has one defect for about 100 O, and a uniform background cancels any charge. Its O are matched to the perfect film's by the least movement, which also names any vacant site, and a distance from the defect is from the nearest of that site and its H. r²SCAN and LAK are meta-GGAs, and HSE06 is a screened hybrid. A quadrupole coupling, as NMR sees it, is C_Q = eQV_zz/h, where V_zz is the largest principal value in size of the electric field gradient at the nucleus, with the atoms at rest and no spin. η is that tensor's asymmetry, from 0 to 1, and near 1 the sign of C_Q means little. Q is 2.85783 for ²H, −25.58 for ¹⁷O, 772 for ¹¹⁵In, 107 for ⁷¹Ga and 122 for ⁶⁷Zn, in mb (Pyykkö, Mol. Phys. 116, 1328, 2018), the last good to 8%. The cores are frozen, so their polarisation is left out. The atoms described are any H, any hydroxyl's O, the nearest metal to any H on metal and, where electrons are trapped, the nearby metal or pair of metals whose spheres gain most s electrons in r²SCAN. Beside an H, those must also match the metals that hold the electrons in our DFT code. If that leaves no O or no metal, the most changed one is added, which is that within 4 Å whose 1s level the defect moves most, up or down. In, Ga and Zn count as bonded to O within 2.65, 2.35 and 2.5 Å, and to H within 2.45, 2.2 and 2.25, and H to O within 1.3.", "film's_making": "The film is modelled by 8 cubic, periodic and stoichiometric cells of 180 atoms, with no surface and no hydrogen of their own. A learned potential cooled each from a melt, at 10 K/ps from 1,900 to 700 K, at no pressure. r²SCAN relaxed the cells to zero pressure, though a cube keeps a shear stress of about 1 GPa, and aged them: it put a vacancy (neutral, and +2) or a proton at each O, or a hydride beside each metal atom, relaxed, undid that and relaxed again, and kept any form that was over 0.04 eV lower with no O–O or metal–metal bond. A wider search can still find lower ones. A sputtered or ALD film isn't made so, and its structure may differ.", "known_errors": "Against PySCF's r²SCAN with all electrons in 11 small molecules, the gradients at In, Ga and Zn were on average 10 to 12% too small with the usual potentials, and 2 to 4% with semicore ones, which free the next s and p shells. With either they were about 4% too small at O, and 3% too large at H. In four cells of amorphous InGaZnO₄, semicore potentials raised In's by 10%, Ga's by 9% and Zn's by 4%. No value here is corrected for that. In five defects' cells with the usual potentials, a cutoff of 600 eV or four k-points moved an element's in r²SCAN by under 1% on average. No larger cell was tried, and no second code has repeated a film.", "lab_check": "Against seven measured couplings of Zn, Ga and O in crystalline oxides and hydroxides, r²SCAN's median miss was 20%, which misses our bar of 15%, LAK's 20% and HSE06's 18%. r²SCAN's were 20 to 26% too small at three Ga, 43% at the one Zn, and up to 17% too large at three O. With semicore potentials, which we tried afterwards, its median miss was 18%. We found none at In or H, or in a film.", "series": "Quadrupole couplings: single H atoms in oxygen vacancies in amorphous In–Ga oxide (In:Ga = 1:1)", "cell": {"name": "cell 8, site 135", "atoms_with_no_defect": "In36 Ga36 O108", "side_Å": 13.16, "film's_density_g/cm³": 6.02}, "charge": "+1", "hydrogen_is": "H on metal", "metals_about_the_vacant_site_in_the_perfect_film": "InGa2", "atoms_within_4_Å_of_the_defect_or_described_below,_by_their_numbers_in_this_cell,_xyz_in_Å": "the vacant site: 0.21 -0.43 0.53; H 179: 0.00 0.00 0.00; Ga 63: 1.33 -1.16 -0.36; O 145: 1.82 -0.50 1.31; In 11: -1.64 -0.72 -0.39; Ga 50: 0.52 -0.33 2.65; O 167: -0.16 -1.81 -1.61; O 81: -1.00 -1.45 2.65; O 143: -2.57 0.74 0.74; O 166: -1.03 0.93 -2.59; O 118: -0.22 1.36 2.87; O 124: 2.72 -0.38 -1.30; O 85: 1.11 -3.15 2.21; O 127: 1.99 -2.95 -0.71; O 120: -2.29 -2.61 0.28; O 99: 0.55 3.30 0.84; In 15: 3.44 0.91 1.03; In 8: 0.02 -0.85 -3.58; Ga 60: -0.64 -3.33 2.66; O 100: -3.16 -0.60 -1.84; Ga 64: -0.59 2.70 -2.53; O 157: 1.72 -0.62 4.01; O 115: 3.06 2.24 -0.46; In 32: 2.64 1.42 -2.39; In 13: -2.30 1.55 2.66; Ga 59: 0.90 2.80 2.60", "nuclei": [{"nucleus": "²H of atom 179", "is": "an H on metal", "neighbours_(and_how_many_O_each_metal_has)": "Ga at 1.80 Å (4 O), In at 1.84 Å (4 O); nearest O at 2.30 and 2.43 Å", "C_Q_MHz": {"r²SCAN": 0.044, "LAK": 0.046, "HSE06": 0.045}, "η": {"r²SCAN": 0.63, "LAK": 0.62, "HSE06": 0.64}}, {"nucleus": "¹⁷O of atom 167", "is": "the most changed O within 4 Å", "neighbours_(and_how_many_O_each_metal_has)": "Ga at 1.92 Å (5 O), Ga at 2.05 Å (4 O), In at 2.19 Å (6 O), In at 2.21 Å (4 O)", "from_the_defect_Å": 2.43, "in_the_perfect_film": "Ga at 1.86 Å (5 O), In at 2.13 Å (6 O), In at 2.16 Å (5 O)", "moved_from_there_Å": 0.43, "in_the_perfect_film_in_r²SCAN": {"C_Q_MHz": 4.54, "η": 0.47}, "C_Q_MHz": {"r²SCAN": 1.04, "LAK": 1.07, "HSE06": 1.06}, "η": {"r²SCAN": 0.44, "LAK": 0.4, "HSE06": 0.48}}, {"nucleus": "⁷¹Ga of atom 63", "is": "the nearest metal to an H on metal", "neighbours": "O at 1.85, 1.86, 1.94 and 2.05 Å; H at 1.80 Å; nearest metal Ga at 2.91 Å", "from_the_defect_Å": 1.6, "in_the_perfect_film": "O at 1.83, 1.84, 1.86 and 1.87 Å; nearest metal Ga at 2.88 Å", "moved_from_there_Å": 0.59, "in_the_perfect_film_in_r²SCAN": {"C_Q_MHz": -17.5, "η": 0.73}, "C_Q_MHz": {"r²SCAN": -14.7, "LAK": -14.6, "HSE06": -15.1}, "η": {"r²SCAN": 0.7, "LAK": 0.71, "HSE06": 0.72}}], "other_atoms_within_4_Å": {"columns": "the atom (and its neighbours), its distance from the defect in Å, C_Q in MHz in the perfect film in r²SCAN, the same here in r²SCAN, LAK and HSE06, and η here in r²SCAN", "rows": ["O 145 (InGa2) 1.79 3.46 5.75 5.42 5.96 0.20", "In 11 (4 O and 1 H, was 5 O) 1.84 267 247 244 258 0.30", "Ga 50 (4 O, was 5 O) 2.15 -20.2 -10.5 -10.5 -10.9 0.09", "O 81 (Ga3) 2.64 5.30 -4.87 -4.69 -4.99 0.97", "O 143 (In2Ga) 2.77 5.48 5.64 5.17 5.90 0.20", "O 166 (InGa2) 2.94 4.05 4.35 4.08 4.53 0.35", "O 118 (InGa2) 2.97 5.75 5.52 5.05 5.76 0.37", "O 124 (In2Ga) 3.04 3.62 2.81 2.62 3.00 0.61", "O 85 (In2Ga) 3.32 4.49 5.11 4.80 5.35 0.04", "O 127 (In2Ga2) 3.32 -3.43 2.47 -2.43 2.54 0.98", "O 120 (In2Ga) 3.33 3.75 3.84 3.64 4.00 0.73", "O 99 (InGa2) 3.45 5.81 5.54 5.13 5.76 0.03", "In 15 (5 O) 3.53 317 -263 -262 -279 0.58", "In 8 (6 O) 3.68 -205 -202 -201 -214 0.34", "Ga 60 (4 O) 3.70 30.9 32.0 32.0 33.0 0.20", "O 100 (In2Ga) 3.70 4.15 4.23 3.95 4.38 0.55", "Ga 64 (4 O) 3.75 17.4 17.1 17.0 17.8 0.95", "O 157 (InGa2) 3.80 -4.31 4.37 4.09 4.57 0.89", "O 115 (In3) 3.82 5.27 5.05 4.59 5.34 0.78", "In 32 (5 O) 3.84 137 138 137 145 0.83", "In 13 (5 O) 3.84 172 203 200 212 0.23", "Ga 59 (4 O) 3.90 -14.2 -12.4 -12.4 -12.9 0.43"]}, "run_times": ["r²SCAN ground state, with core levels and field gradients, in VASP, 2 runs (180 atoms): 702 to 727 s each on 16 vCPUs (AMD EPYC).", "LAK ground state, with core levels and field gradients, in VASP (180 atoms): 861 s on 16 vCPUs (Intel Xeon).", "HSE06 ground state, with core levels and field gradients, in VASP (180 atoms): 3,153 s on 16 vCPUs (AMD EPYC)."]}